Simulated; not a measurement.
{"formula": "MgFeP2O7", "space_group": "P-1", "property": "Bader charges", "method": {"name": "r²SCAN+U (U = 2.5 eV on Fe), with Bader's analysis of the density", "program": "our DFT code", "known_error": "In our tests on over 100 crystals, our DFT code's and VASP's mean charges of an element differed by 0.01 e in the median, and by about 0.3 e at most, in perchlorates, where our DFT code's match a calculation with all the electrons."}, "notes": ["Sites are numbered by element in the order of the structure's list, and are given only where an element's atoms differ by 0.05 e or more.", "A Bader charge is not an oxidation state: in a salt it's usually smaller, and in an alloy it also counts how the atoms share the space.", "Our own script averages the atoms' charges, and gives any maximum of the density on a bond between two like atoms of a non-metal or metalloid to those atoms.", "The remaining notes are on the crystal's structure and ground state.", "In our tests on oxides, the gap in r²SCAN with a U missed measured ones by 0.5 eV on average, and was about as often too wide as too narrow.", "r²SCAN+U can choose the wrong magnetic order, or give one to a crystal that really has none."], "caution": "The crystal's structure or ground state is in some doubt; see the notes after the results.", "values": {"mean_charges_e": {"Mg": 1.79, "Fe": 1.54, "P": 3.89, "O": -1.59}, "charges_of_unlike_sites_e": {"O1": -1.63, "O2": -1.62, "O3": -1.58, "O4": -1.6, "O5": -1.54, "O6": -1.55, "O7": -1.59}, "mean_basin_volumes_Å3": {"Mg": 5.1, "Fe": 11.1, "P": 2.8, "O": 15.0}}, "structure": {"cell": {"a": 6.145, "b": 6.7, "c": 7.012, "alpha": 77.73, "beta": 64.78, "gamma": 79.95}, "sites": [["Mg", "2i", 0.1946, 0.1619, 0.3814], ["Fe", "2i", 0.4091, 0.3073, 0.6968], ["P", "2i", 0.1426, 0.635, 0.195], ["P", "2i", 0.2661, 0.8195, 0.7435], ["O", "2i", 0.0949, 0.9242, 0.6394], ["O", "2i", 0.0954, 0.7547, 0.9871], ["O", "2i", 0.1123, 0.3299, 0.629], ["O", "2i", 0.2169, 0.4137, 0.167], ["O", "2i", 0.3204, 0.7485, 0.2164], ["O", "2i", 0.4041, 0.6287, 0.6467], ["O", "2i", 0.4455, 0.9607, 0.7274]], "relaxed_in": "r²SCAN+U (U = 2.5 eV on Fe)", "starting_structure": "a calculated one from the Materials Project"}, "ground_state": {"method": "r²SCAN+U", "program": "our DFT code", "energy_above_hull_meV_per_atom": 31, "magnetic_order": "antiferromagnetic"}, "notes_on_the_results": {"notes": ["The remaining notes are on the crystal's structure and ground state.", "The crystal lies 31 meV per atom above another structure of this formula, one from the Materials Project in space group P-1 too but with its atoms arranged differently."]}, "run_times": {"this_property": ["Our DFT code, r²SCAN+U single point with Bader charges (44 atoms, 90 k-points, spin-polarised): 2.2 min on 16 vCPUs (AMD EPYC)."]}}